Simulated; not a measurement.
{"formula": "Cs3Ag2CaBr9", "space_group": "P-3m1", "property": "relaxed structure and formation energy", "method": {"name": "r²SCAN+rVV10", "program": "dft"}, "notes": ["A learned potential took the relaxation's first steps, and DFT finished it. No distortion of lower symmetry was looked for, except any that an order of spins or orbitals brings, so the crystal may be unstable against one.", "The hull is built from a list of measured and predicted phases of these elements, in the same method. Most of those were relaxed by a learned potential and then loosely by DFT, which in a few left the potential's cell as it was.", "In our tests the cohesive energies of 22 transition metals missed by 0.4 eV per atom on average, and a compound carries its elements' errors in proportion.", "The states at the Fermi level are averaged over about 0.1 eV.", "A label such as Cs1 counts that element's sites, in the structure's order.", "The formation energy is relative to bcc Cs, fcc Ag, fcc Ca and solid Br₂.", "Our list of phases has no other structure of this formula, so none was compared."], "caution": "Some of these results are doubtful; see the notes after them.", "structure": {"cell": {"a": 7.722, "c": 9.514}, "sites": [["Cs", "1a", 0, 0, 0], ["Cs", "2d", "1/3", "2/3", 0.3352], ["Ag", "2d", "1/3", "2/3", 0.8437], ["Ca", "1b", 0, 0, 0.5], ["Br", "3e", 0.5, 0, 0], ["Br", "6i", 0.1702, 0.8298, 0.6748]], "relaxed_in": "r²SCAN+rVV10", "before_relaxation": {"source": "a calculated one from the Alexandria database", "space_group": "P-3m1", "cell": {"a": 7.886, "c": 9.72}, "sites": [["Cs", "1a", 0, 0, 0], ["Cs", "2d", "1/3", "2/3", 0.3349], ["Ag", "2d", "1/3", "2/3", 0.8428], ["Ca", "1b", 0, 0, 0.5], ["Br", "3e", 0.5, 0, 0], ["Br", "6i", 0.1697, 0.8303, 0.6748]]}}, "values": {"formation_energy_eV_per_atom": -1.447, "energy_above_hull_meV_per_atom": 40, "cohesive_energy_eV_per_atom": 3.06, "band_gap_eV": 0.0, "states_at_fermi_level_per_eV_per_atom": 0.27, "unenhanced_sommerfeld_coefficient_mJ_per_K2_per_mol_of_atoms": 0.64, "density_g_per_cm3": 4.64, "volume_Å3_per_atom": 32.76, "magnetic_order": "none", "dimensions_of_bonding": 3, "is_polar": false, "nearest_neighbours_Å": {"Ag–Br": 2.68, "Ca–Br": 2.82, "Cs–Br": 3.84}, "neighbours": {"Cs1": "12 Br (6 at 3.84 and 6 at 3.86 Å) [CsBr₁₂ cuboctahedron]", "Cs2": "12 Br (6 at 3.86, 3 at 3.89 and 3 at 3.90 Å) [CsBr₁₂ cuboctahedron]", "Ag": "6 Br (3 at 2.68 and 3 at 2.71 Å) [AgBr₆ octahedron]", "Ca": "6 Br at 2.82 Å [CaBr₆ octahedron]", "Br1": "2 Ag at 2.68 Å (180° apart) and 4 Cs (2 at 3.86 and 2 at 3.89 Å)", "Br2": "1 Ag at 2.71 Å, 1 Ca at 2.82 Å and 4 Cs (1 at 3.84, 2 at 3.86 and 1 at 3.90 Å)"}, "lowest_mixture_of_other_formulas": [{"formula": "CsAgBr3", "space_group": "Pm-3m", "share_of_atoms": 0.667, "formation_energy_eV_per_atom": -1.103, "structure_is_from": "the Materials Project"}, {"formula": "CsCaBr3", "space_group": "Pm-3m", "share_of_atoms": 0.333, "formation_energy_eV_per_atom": -2.254, "structure_is_from": "the Materials Project"}], "energy_above_that_mixture_meV_per_atom": 40}, "notes_on_the_results": {"notes": ["Through its 6 Br, Ag shares corners with 3 Ag (Ag–Br–Ag 180°) and 3 Ca. Through its 6 Br, Ca shares corners with 6 Ag. That count leaves out Cs.", "No lower state came from starting with parallel or opposed spins.", "Its Fermi level lies about 0.2 eV below a gap of about 3.2 eV, with 2 holes between them for every 15 atoms.", "By the formula's charges, there are holes on its Ag or its anions, which r²SCAN+rVV10 may spread too far. So the real crystal may have moments or a gap, as most other salts with such holes do in our calculations."], "on_the_method": {"known_error": "On compounds with a large volume per atom in our tests, it missed measured formation enthalpies by 0.06 eV per atom and volumes by 1.7% on average. Its competing phases and elements may have used any of our builds. Put on one zero, their energies agreed within 0.13 meV per atom in nine of ten, but about one magnetic run in fifty ended in another state."}}, "run_times": {"relaxation_and_ground_state": ["The learned potential PET-MAD, first guess at the structure, which DFT may not use (15 atoms): 16 s on 4 vCPUs (AMD EPYC).", "r²SCAN+rVV10 single point, 8 runs (15 atoms): from 11 s (36 k-points, light settings) to 26 s (18 k-points, spin-polarised) on 4 vCPUs (Intel Xeon), summing to 2.6 min.", "r²SCAN+rVV10 single point, 5 runs: from 15 s (15 atoms, 243 k-points) to 24 s (30 atoms, 32 k-points, spin-polarised, light settings) on 16 vCPUs (Intel Xeon), summing to 96 s.", "r²SCAN+rVV10 relaxation (15 atoms, 100 k-points, 4 steps): 13 s on 16 vCPUs (Intel Xeon).", "r²SCAN+rVV10 single point with band energies (15 atoms, 100 k-points, bands at 84 k-points): 25 s on 16 vCPUs (Intel Xeon).", "Together these used 47 vCPU-minutes."]}}